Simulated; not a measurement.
{"material": "amorphous B₆₅Ca₃₅ oxide", "family": "silicate glasses and oxynitrides", "design": {"base": "B", "second": "Ca", "second_percent": 35, "third": null, "third_percent": 0, "fourth": null, "fourth_percent": 0, "nitrogen": 0}, "nominal_atomic_percent": {"B": 27.96, "Ca": 15.05, "O": 56.99}, "method": "One cell of this glass, which learned potentials quenched from the melt and DFT then relaxed. One cell's values scatter about the glass's. Springs kept the hot anions from pairing. So fast a quench leaves more disorder than a real glass has, and the composition may really crystallise or unmix. VASP then calculated the cells in r²SCAN+rVV10 at one k-point, without spin. A cell counts as relaxed if no force is over 0.15 eV/Å. A learned potential proposes how the ions follow a strain or a field, and directions in which it slides are pinned. That can leave one cell's modulus a fifth too high. The moduli are Voigt's averages, an upper bound. Neighbours are counted within 1.32 times the cation's usual distance to its three nearest anions, and their means are over the cations. The mean bond length averages each kind of bond's median. The formation energy is from the elements' crystals and molecules, whose runs had their own cutoff and k-meshes, with no correction. The electrons' responses are plain r²SCAN's. The spectrum is of independent electrons on a finer mesh, with the empty bands raised by HSE06's shift. Tauc's line is fitted where α is 30,000 to 200,000 per cm, and no gap is given where it ends well below the cells' lowest transitions. The index is at 633 nm, from ε∞ in a finite field, with that spectrum's dispersion.", "check_against_measurements": {"summary": "Against measurements on dense films and bulk glasses of oxides and oxynitrides, this method's mean error, and its root-mean-square error in a change, were: density 1% low and 5% (45 cases); Young's modulus 18% low and 21% (29 cases); index 1% high and 3% (34 cases); dielectric constant κ 3% low and 37% (76 cases); Tauc gap 13% low and 23% (31 cases, and 1 with no value). Over amorphous materials of all sorts, they were 1% high and 2% for 50 bond lengths, and 1% high and 13% for 53 coordination numbers. No formation energy or thermal conductivity was compared.", "properties": {"density": {"bar": "met", "least_change_taken_as_resolved": "12%"}, "Young's modulus": {"bar": "missed, with an error in a change of 21% (23% among films), against a bar of 11% and 64% for predicting no change", "least_change_taken_as_resolved": "26%"}, "refractive index": {"bar": "missed, with an error in a change of 4.1% among films, against a bar of 3.5% and 19% for predicting no change", "least_change_taken_as_resolved": "7%"}, "dielectric constant κ": {"bar": "missed, with an error in a change of 37% (45% among films), against a bar of 15% and 90% for predicting no change", "least_change_taken_as_resolved": "57%"}, "Tauc gap": {"bar": "missed, with an error in a change of 23%, against a bar of 9% and 39% for predicting no change", "least_change_taken_as_resolved": "26%"}, "mean bond length": {"bar": "missed, with an error in a change of 2.7% among films, against a bar of 2% and 22% for predicting no change", "least_change_taken_as_resolved": "4%"}, "mean coordination number": {"bar": "missed, with an error in a change of 13% (15% among films), against a bar of 10% and 69% for predicting no change", "least_change_taken_as_resolved": "17%"}}}, "atoms_in_the_cell": {"B": 28, "Ca": 15, "O": 57}, "density_g_per_cm3": 2.47, "youngs_modulus_gpa": 58.786, "mean_coordination": 4.349, "mean_bond_length_angstrom": 1.947, "formation_energy_ev_per_atom": -2.87, "static_dielectric_constant": 6.415, "refractive_index": 1.601, "tauc_gap_ev": 6.791, "bulk_modulus_gpa": 43.846, "shear_modulus_gpa": 23.026, "electronic_dielectric_constant": 2.525, "hse06_gap_between_levels_at_gamma_ev": 6.128, "failures": [], "structure_from_the_learned_potential": {"cubic_cell_side_angstrom": 10.7, "positions_angstrom": {"B": [[1.53, 1.249, 4.098], [1.037, 9.461, 4.273], [1.133, 3.924, 7.278], [6.466, 10.029, 7.578], [2.188, 0.256, 9.333], [8.483, 1.828, 5.254], [9.059, 3.574, 1.428], [5.685, 9.227, 9.526], [2.316, 1.715, 7.468], [9.845, 10.333, 8.273], [9.57, 5.918, 1.073], [5.066, 5.259, 8.216], [7.225, 7.676, 3.766], [3.983, 7.498, 8.605], [9.761, 9.974, 0.06], [3.147, 8.534, 4.939], [0.051, 2.284, 2.535], [2.743, 4.382, 0.304], [0.044, 8.018, 1.264], [4.049, 6.064, 1.487], [6.067, 1.182, 2.439], [6.509, 2.625, 4.306], [5.945, 7.172, 0.051], [5.334, 6.074, 3.599], [4.728, 3.615, 10.085], [10.047, 5.721, 7.735], [8.929, 1.846, 7.577], [2.157, 9.272, 0.41]], "Ca": [[3.492, 3.872, 5.061], [5.251, 9.215, 2.16], [5.495, 7.868, 6.028], [7.401, 5.104, 5.787], [8.749, 9.262, 5.434], [8.896, 10.692, 2.666], [7.727, 4.452, 9.313], [7.571, 1.344, 10.294], [4.153, 0.507, 5.065], [8.477, 7.573, 8.922], [3.073, 1.454, 1.564], [1.108, 6.261, 9.917], [5.595, 2.256, 7.496], [0.341, 2.382, 10.102], [1.466, 8.621, 7.47]], "O": [[1.292, 2.595, 7.765], [6.811, 0.504, 1.531], [4.233, 8.702, 4.133], [1.778, 10.653, 4.567], [7.839, 2.438, 8.077], [9.415, 2.646, 2.402], [9.392, 1.939, 6.304], [9.65, 0.521, 0.448], [2.902, 5.638, 0.889], [3.415, 2.026, 6.781], [0.002, 4.494, 7.912], [9.463, 6.042, 10.437], [5.27, 5.7, 4.884], [6.551, 2.394, 2.957], [4.597, 8.738, 8.888], [1.879, 4.513, 6.383], [4.326, 5.614, 2.741], [5.841, 0.061, 6.668], [3.116, 9.781, 1.151], [0.247, 1.547, 3.701], [8.683, 5.674, 7.563], [10.153, 9.746, 7.144], [0.979, 2.424, 1.606], [5.791, 2.845, 9.879], [4.882, 0.675, 2.873], [5.436, 2.587, 5.1], [3.361, 8.612, 6.277], [9.699, 9.525, 9.439], [4.354, 4.682, 9.252], [1.818, 9.69, 9.805], [2.414, 1.29, 10.109], [6.303, 10.365, 9.014], [8.817, 3.198, 0.156], [6.254, 8.585, 10.604], [8.184, 0.669, 4.698], [6.303, 6.879, 3.033], [5.975, 4.584, 7.51], [3.841, 3.487, 0.465], [10.467, 9.43, 3.914], [10.644, 6.91, 7.978], [9.77, 8.957, 1.018], [7.634, 7.242, 4.994], [1.824, 8.339, 4.491], [4.851, 6.609, 7.934], [1.336, 8.188, 0.849], [9.061, 4.893, 1.841], [2.119, 0.378, 7.942], [2.593, 2.05, 3.963], [4.819, 7.008, 0.842], [6.69, 6.313, 10.114], [10.383, 6.811, 1.778], [7.752, 2.993, 4.921], [7.207, 8.909, 7.355], [7.462, 8.908, 3.298], [1.657, 4.166, 10.308], [9.582, 0.983, 8.498], [2.727, 7.259, 8.838]]}}, "structure_relaxed_by_dft": {"cubic_cell_side_angstrom": 10.688, "positions_angstrom": {"B": [[1.518, 1.237, 4.092], [1.029, 9.444, 4.286], [1.129, 3.883, 7.294], [6.478, 10.014, 7.561], [2.151, 0.212, 9.356], [8.483, 1.84, 5.223], [9.001, 3.578, 1.424], [5.678, 9.232, 9.523], [2.321, 1.664, 7.471], [9.845, 10.318, 8.241], [9.51, 5.924, 1.099], [5.066, 5.251, 8.191], [7.213, 7.704, 3.753], [3.98, 7.486, 8.59], [9.786, 9.972, 0.049], [3.144, 8.519, 4.989], [0.052, 2.321, 2.508], [2.738, 4.359, 0.263], [0.021, 8.012, 1.326], [4.032, 6.039, 1.479], [6.074, 1.217, 2.394], [6.501, 2.643, 4.276], [5.93, 7.176, 0.053], [5.322, 6.079, 3.594], [4.731, 3.587, 10.06], [10.035, 5.68, 7.746], [8.944, 1.855, 7.538], [2.15, 9.238, 0.464]], "Ca": [[3.472, 3.889, 5.061], [5.245, 9.231, 2.17], [5.51, 7.871, 6.029], [7.425, 5.115, 5.785], [8.745, 9.263, 5.406], [8.908, 0.023, 2.64], [7.698, 4.448, 9.303], [7.585, 1.328, 10.244], [4.169, 0.514, 5.02], [8.488, 7.563, 8.925], [3.044, 1.463, 1.572], [1.112, 6.27, 9.953], [5.615, 2.247, 7.447], [0.327, 2.421, 10.076], [1.459, 8.555, 7.465]], "O": [[1.292, 2.542, 7.764], [6.827, 0.53, 1.496], [4.216, 8.78, 4.177], [1.764, 10.642, 4.59], [7.85, 2.449, 8.034], [9.395, 2.656, 2.394], [9.409, 1.939, 6.264], [9.713, 0.541, 0.433], [2.877, 5.598, 0.896], [3.426, 1.972, 6.786], [10.652, 4.426, 7.9], [9.461, 6.045, 10.443], [5.281, 5.702, 4.88], [6.565, 2.428, 2.922], [4.612, 8.72, 8.868], [1.89, 4.494, 6.423], [4.321, 5.593, 2.737], [5.853, 0.038, 6.632], [3.122, 9.772, 1.179], [0.248, 1.501, 3.626], [8.664, 5.671, 7.576], [10.156, 9.72, 7.115], [0.989, 2.566, 1.608], [5.791, 2.812, 9.841], [4.882, 0.716, 2.827], [5.419, 2.587, 5.061], [3.371, 8.49, 6.328], [9.69, 9.518, 9.415], [4.376, 4.679, 9.248], [1.796, 9.631, 9.841], [2.333, 1.257, 10.136], [6.298, 10.364, 8.995], [8.786, 3.196, 0.147], [6.227, 8.598, 10.62], [8.177, 0.681, 4.664], [6.25, 6.94, 3.029], [5.971, 4.568, 7.48], [3.833, 3.456, 0.441], [10.461, 9.406, 3.874], [10.659, 6.858, 7.998], [9.758, 8.956, 1.007], [7.638, 7.244, 4.97], [1.81, 8.332, 4.558], [4.84, 6.595, 7.906], [1.331, 8.171, 0.946], [8.961, 4.897, 1.843], [2.128, 0.326, 7.964], [2.574, 2.055, 3.976], [4.795, 6.977, 0.822], [6.687, 6.331, 10.092], [10.305, 6.813, 1.831], [7.738, 3.004, 4.917], [7.229, 8.893, 7.359], [7.461, 8.942, 3.295], [1.682, 4.167, 10.198], [9.578, 0.979, 8.464], [2.733, 7.245, 8.87]]}}, "run_times": ["melt and quench on the learned potential PET-MAD-S 1.6 (with VASP's single points, to correct its pressure), 6 runs (100 atoms): 5,615 to 8,321 s each on 4 vCPUs (AMD EPYC).", "r²SCAN+rVV10 relaxation in VASP, 6 runs (100 atoms): 204 to 2,622 s each on 16 vCPUs (AMD EPYC, Intel Xeon).", "r²SCAN response to a field in VASP, 4 runs (100 atoms): 659 to 1,983 s each on 16 vCPUs (AMD EPYC).", "r²SCAN+rVV10 force constants in VASP, 4 runs (100 atoms): 418 to 787 s each on 16 vCPUs (AMD EPYC, Intel Xeon).", "r²SCAN+rVV10 elastic constants in VASP, 6 runs (100 atoms): 694 to 1,130 s each on 16 vCPUs (AMD EPYC, Intel Xeon).", "HSE06 levels in VASP, 4 runs (100 atoms): 173 to 349 s each on 16 vCPUs (AMD EPYC, Intel Xeon).", "r²SCAN optical spectrum in VASP, 4 runs (100 atoms): 239 to 1,322 s each on 16 vCPUs (AMD EPYC, Intel Xeon)."]}